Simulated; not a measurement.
{"formula": "MgCr2O4", "space_group": "Fd-3m", "property": "relaxed structure and ground state", "method": {"name": "r²SCAN+rVV10", "program": "dft", "in_general": "The crystal is relaxed with density functional theory in a plane-wave PAW code, using r²SCAN+rVV10, with spin. That is r²SCAN, a meta-GGA functional, with the nonlocal rVV10 term for dispersion forces. DFT starts from a learned potential's guess (PET-MAD or PET-OMat) where that lies near the starting structure, and from the starting structure too where the guess goes far. A few collinear magnetic orders are tried wherever a moment survives, and the relaxation keeps the starting symmetry unless such an order lowers it. All this is at 0 K, for perfectly ordered crystals, without zero-point energy, spin–orbit coupling or a Hubbard U."}, "structure": {"origin_choice": 2, "cell": {"a": 8.313}, "sites": [["Mg", "8a", 0.125, 0.125, 0.125], ["Cr", "16d", 0.5, 0.5, 0.5], ["O", "32e", 0.2609, 0.2609, 0.2609]], "relaxed_in": "r²SCAN+rVV10", "starting_structure": "a measured one from the Crystallography Open Database", "before_relaxation": {"space_group": "Fd-3m", "origin_choice": 2, "cell": {"a": 8.327}, "sites": [["Mg", "8a", 0.125, 0.125, 0.125], ["Cr", "16d", 0.5, 0.5, 0.5], ["O", "32e", 0.2589, 0.2589, 0.2589]]}}, "values": {"volume_Å3_per_atom": 10.26, "density_g_per_cm3": 4.45, "formation_energy_eV_per_atom": -2.679, "cohesive_energy_eV_per_atom": 5.64, "band_gap_eV": 2.78, "least_direct_gap_eV": 2.78, "magnetic_order": "antiferromagnetic", "net_spin_moment_μB_per_formula_unit": 0.0, "largest_atomic_spin_moment_μB": 2.4}, "measured": ["Measured at an unlisted temperature: a = 8.329 Å (Tarantino et al., IUCrJ, 2016; COD 1543900). The relaxed volume is 0.6% smaller. In the measured cell, the relaxed fractional coordinates put every atom within 0.01 Å of its measured place.", "The calculation began from the structure of COD 1533115 (Ehrenberg et al., Powder Diffraction 17, 230, 2002)."], "notes_on_the_results": {"notes": ["Relaxed MgCr₂O₄: space group Fd-3m, 14 atoms in the primitive cell, 10.26 Å³ per atom, 4.45 g/cm³", "Neighbours: Mg has 4 O at 1.96 Å [MgO₄ tetrahedron]. Cr has 6 O at 1.99 Å [CrO₆ octahedron, angles 85 to 95°]. O has 1 Mg at 1.96 Å and 3 Cr at 1.99 Å. The shortest Cr–Cr distance is 2.94 Å, Mg–Cr 3.45 Å and Mg–Mg 3.60 Å.", "Formation energy: −2.679 eV per atom, from hcp Mg (space group P6_3/mmc), antiferromagnetic bcc Cr (space group Im-3m) and O₂ molecules.", "Cohesive energy: 5.64 eV per atom, from free atoms. The elements' own are Mg 1.82, Cr 3.75, O 2.85.", "Magnetism: antiferromagnetic, with no net moment. Spins are opposed in 2/3 of the Cr–Cr pairs at 2.94 Å. The spins form (210) layers 0.9 Å apart, two up and two down. The moments within atomic spheres, whose radii are about 0.4 of each atom's shortest bond and so grow with it, are Cr ±2.40 μB.", "This is the lowest state found from six collinear starts. On the structure relaxed from parallel spins, rougher runs with fewer k-points give the states these energies in meV per Cr, by the share of Cr–Cr pairs that are opposed: this order (2/3 at 2.95 Å and 1/3 at 5.10 Å), −37; 2/3 at 2.95 Å and 2/3 at 5.10 Å, −34; half at 2.95 Å and half at 5.10 Å, −26; 1/3 at 2.95 Å and 2/3 at 5.10 Å, −19.0; parallel, 0. With each relaxed and with the full k-points, this state lies 41 meV per Cr below parallel spins. The list leaves out the state without moments, which lies at +2257.", "This order strains the crystal by up to 0.5% and shifts atoms by up to 0.01 Å, which is averaged out in the structure above.", "Band gap (r²SCAN+rVV10): 2.78 eV, direct. That is in the zone of the magnetic cell, which is twice as large as the crystal's primitive cell and folds its bands."]}, "run_times": {"this_calculation": ["The learned potential PET-OMat, first guess at the structure, which DFT may not use (14 atoms): 10 s on 4 vCPUs (Intel Xeon).", "r²SCAN+rVV10 single point, 8 runs: from 3 s (14 atoms, 4×4×4 k-mesh, light settings) to 7 s (14 atoms, 7×7×7 k-mesh, spin-polarised) on 4 vCPUs (AMD EPYC), summing to 42 s.", "r²SCAN+rVV10 single point (28 atoms, 150 k-points, spin-polarised): 9 s on 16 vCPUs (AMD EPYC).", "r²SCAN+rVV10 relaxation (14 atoms, 4×4×4 k-mesh, spin-polarised, 6 steps): 9 s on 4 vCPUs (AMD EPYC).", "r²SCAN+rVV10 relaxation (28 atoms, 36 k-points, spin-polarised, 5 steps): 15 s on 16 vCPUs (Intel Xeon).", "r²SCAN+rVV10 single point with band energies, 3 runs (28 atoms, 150 k-points, spin-polarised): from 13 s (bands at 19 k-points) to 41 s (bands at 65 k-points) on 16 vCPUs, summing to 70 s.", "Together these used 29 vCPU-minutes."]}}